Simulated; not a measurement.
{"formula": "La2Rh4Ge3As", "space_group": "P-4m2", "property": "electric field gradients and quadrupole couplings", "method": {"name": "r²SCAN", "program": "dft", "known_error": "In our tests on 74 crystals, 83 quadrupole couplings of various elements lay typically 10% from the measured ones, and within 25% four times in five, though small ones can be far off."}, "notes": ["The gradients are for atoms at rest. Vzz is the tensor's principal value of largest size. A coupling is the size of eQVzz/h, for the isotope's tabulated quadrupole moment Q (Stone, IAEA, INDC(NDS)-0833, 2021). A site's number counts its element's sites in the structure's order."], "caution": "Some of these results are doubtful; see the notes after them.", "values": {"sites": {"La": {"Vzz_1e21_V_per_m2": -2.49, "asymmetry": 0.49, "isotope": "139La", "quadrupole_coupling_size_MHz": 12.4, "highest_NQR_line_MHz": 2.59}, "Rh1": {"Vzz_1e21_V_per_m2": -0.2, "asymmetry": 0.0}, "Rh2": {"Vzz_1e21_V_per_m2": 0.22, "asymmetry": 0.0}, "Rh3": {"Vzz_1e21_V_per_m2": 3.82, "asymmetry": 1.0}, "Ge1": {"Vzz_1e21_V_per_m2": -10.3, "asymmetry": 0.0, "isotope": "73Ge", "quadrupole_coupling_size_MHz": 48.8, "highest_NQR_line_MHz": 8.14}, "Ge2": {"Vzz_1e21_V_per_m2": -4.1, "asymmetry": 0.03, "isotope": "73Ge", "quadrupole_coupling_size_MHz": 19.4, "highest_NQR_line_MHz": 3.24}, "As": {"Vzz_1e21_V_per_m2": -9.06, "asymmetry": 0.0, "Vzz_axis": "along c", "isotope": "75As", "quadrupole_coupling_size_MHz": 68.1, "highest_NQR_line_MHz": 34.1}}}, "structure": {"cell": {"a": 4.331, "c": 9.935}, "sites": [["La", "2g", 0, 0.5, 0.2584], ["Rh", "1a", 0, 0, 0], ["Rh", "1b", 0.5, 0.5, 0], ["Rh", "2g", 0, 0.5, 0.6208], ["Ge", "1c", 0.5, 0.5, 0.5], ["Ge", "2g", 0, 0.5, 0.8723], ["As", "1d", 0, 0, 0.5]], "relaxed_in": "r²SCAN", "starting_structure": "a calculated one from the Alexandria database"}, "ground_state": {"method": "r²SCAN", "program": "dft", "energy_above_hull_meV_per_atom": 63, "magnetic_order": "none"}, "notes_on_the_results": {"notes": ["By Löwdin's projections, As's p orbital along the axis of Vzz holds 1.26 electrons, and the two across it 1.11 each on average. These counts move charge from anions to cations, so they compare only between sites with like neighbours, and to about 0.03 electron. In our tests an imbalance of under 0.2 electron followed the gradient poorly.", "At La, Rh1, Rh2, Rh3, Ge1 and Ge2, a coarser mesh of k-points may change the gradient by up to a quarter, or by 0.04 × 10²¹ V/m² where it is small.", "Where the asymmetry is near 1, Vzz's sign and axis say little."]}, "run_times": {"this_property": ["r²SCAN single point with electric field gradients (10 atoms, 2,250 k-points): 26 s on 16 vCPUs (AMD EPYC).", "r²SCAN single point with electric field gradients (10 atoms, 968 k-points): 56 s on 4 vCPUs (AMD EPYC).", "r²SCAN single point (10 atoms, 486 k-points): 52 s on 4 vCPUs (AMD EPYC).", "Together these used 14 vCPU-minutes."]}}